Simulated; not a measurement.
{"series": "Crystals of Zn with 2 ligands bound by 2 N", "what_changes": "the ligands, or the crystal's form", "about": "These values are gathered from the members' own records, and the series may have further members that aren't given here. A pair of members is compared in the methods that have both. The methods disagree on it if two put it in opposite orders, each by more than any stated margin, and it's otherwise too close to tell if one is within that margin. Signs are counted likewise. A percentage is null where the mean size is within the margin. Agreement between methods doesn't show that they're right.", "quantities": [{"quantity": "the static energy of sublimation, in kJ/mol", "methods_and_checks": ["Plane-wave PAW DFT in VASP 6.6.1, at 520 eV, without spin–orbit coupling. rev-vdW-DF2 relaxed the crystal, with its cell and in its starting symmetry unless a mode at Γ proved clearly unstable, and the free molecule. r²SCAN-D4, r²SCAN+rVV10 and, in all but the dearest crystals, PBE0-D4 are single points on those structures. The compound is taken to stay this crystal and to evaporate whole: melting, other crystal forms, the loss of a ligand and decomposition weren't calculated, so a value doesn't show that it can be sublimed. In a check against measurements, rev-vdW-DF2 met our marks for enthalpies and temperatures, but missed our mark for changes between like compounds. They're mostly halides, carbonyls, cyclopentadienyls and β-diketonates, with no amide or alkoxide. Some vibrations, single points and gases' shapes were redone after its first scores. On 69 measured crystals the enthalpy's mean error was 13% in rev-vdW-DF2, 13% in r²SCAN-D4, 19% in r²SCAN+rVV10 and 11% in PBE0-D4, with biases of +8%, +3%, +17% and +3%. Part of that is the measurements', as two of one compound differ by 13% on average, in the 39 that have several. In rev-vdW-DF2 the change between 92 like pairs was off by 14 kJ/mol (81% of its mean size), with the right sign in 40 of the 53 changes of 10 kJ/mol or more. On 29, the kelvins at which a measured pressure is reached were off by 8%, 12%, 8% and 12%, in that order of methods, and the pressures by a mean 1.0, 1.6, 1.0 and 1.7 powers of ten. For the 16 metal-organics, hypothetical packings included, log10 of the calculated pressure over the measured one averaged +1.2, +1.9, +0.1 and +2.4, and 9 M(acac)3's entropies of sublimation were 12 to 20% too high, which r²SCAN+rVV10's high enthalpies offset. Hypothetical packings were off by 24% in 25 enthalpies and 15% in 6 temperatures, in rev-vdW-DF2. The worst temperature, ZrBr4's, was off by -44%."], "members": [{"member": "Zn(C9H7N2)2 (C9H7N2 is c1ccc(-c2ccc[n-]2)nc1) in P4_12_12, COD 7104707", "rev-vdW-DF2": 146.5, "r²SCAN-D4": 146.8, "r²SCAN+rVV10": 155.8, "PBE0-D4": 150.8}, {"member": "Zn(C11H11N2)2 (C11H11N2 is Cc1cc(C)c(-c2ccccn2)[n-]1) in P-1, COD 7013862", "rev-vdW-DF2": 155.2, "r²SCAN-D4": 149.1, "r²SCAN+rVV10": 162.5}, {"member": "Zn(C13H30N3S)2 (C13H30N3S is CC(C)(C)N=S(C)(=NC(C)(C)C)[N-]C(C)(C)C) in C2/c, COD 4320429", "rev-vdW-DF2": 157.5, "r²SCAN-D4": 136.0, "r²SCAN+rVV10": 162.3, "PBE0-D4": 126.9}, {"member": "Zn(C17H32N3)2 (C17H32N3 is CCN(CC)C(=NC1CCCCC1)[N-]C1CCCCC1) in P2_1/c, COD 4081028", "rev-vdW-DF2": 201.2, "r²SCAN-D4": 173.4, "r²SCAN+rVV10": 205.5, "PBE0-D4": 163.1}, {"member": "Zn(C18H24N3)2 (C18H24N3 is CC(C)(C)c1cccc([N-]c2cccc(C(C)(C)C)n2)n1) in P2_1, COD 2104599", "rev-vdW-DF2": 193.6, "r²SCAN-D4": 175.0, "r²SCAN+rVV10": 198.1}], "agreement": {"margin": 2.0, "all methods": {"on_each_member's_sign": {"agree": 5, "disagree": 0}, "on_each_pair's_order": {"agree": 7, "disagree": 2, "too_close_to_tell": 1}}, "r²SCAN-D4 against rev-vdW-DF2": {"on_each_member's_sign": {"agree": 5, "disagree": 0}, "on_each_pair's_order": {"agree": 7, "disagree": 2, "too_close_to_tell": 1}, "mean_difference": -14.7, "mean_absolute_difference_as_percent_of_the_mean_size": 8.7, "mean_absolute_difference_in_changes_between_members_as_percent_of_their_mean_size": 48.4}, "r²SCAN+rVV10 against rev-vdW-DF2": {"on_each_member's_sign": {"agree": 5, "disagree": 0}, "on_each_pair's_order": {"agree": 9, "disagree": 0, "too_close_to_tell": 1}, "mean_difference": 6.04, "mean_absolute_difference_as_percent_of_the_mean_size": 3.5, "mean_absolute_difference_in_changes_between_members_as_percent_of_their_mean_size": 8.7}, "PBE0-D4 against rev-vdW-DF2": {"on_each_member's_sign": {"agree": 3, "disagree": 0}, "on_each_pair's_order": {"agree": 2, "disagree": 1}, "mean_difference": -21.5, "mean_absolute_difference_as_percent_of_the_mean_size": 14.4, "mean_absolute_difference_in_changes_between_members_as_percent_of_their_mean_size": 77.5}}}]}